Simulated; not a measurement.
{"formula": "FeIr2Pt", "space_group": "I-4m2", "property": "magnetocrystalline anisotropy and orbital moments", "method": {"name": "r²SCAN with spin–orbit coupling, in the projected form, by second variation, summed by tetrahedra", "program": "dft", "known_error": "On 20 ferromagnetic metals in our tests, given their measured structures and orders, it had the measured easy direction for 16 and the anisotropy constant within a factor of two for 10, but another order can reverse its sign. r²SCAN has no unique form for spins that can tilt. On 60 random magnets with small cells, in the DFT code but with smearing, older PAW data and coarser k-meshes, the spin–orbit part in its multicollinear form, which we trust less, differed from the projected form's by a median of 21%, and had the other sign for 6. In the projected form, second variation came within 10% of self-consistent runs for 56 of the 58 of those that had both."}, "notes": ["With so heavy an element, second variation can be a third off a self-consistent result.", "The anisotropy is for 0 K, and includes the dipolar energy. We haven't tested the orbital moments against measurements.", "An element's sites are numbered as they come in the structure.", "The remaining notes are on the crystal's structure and ground state.", "r²SCAN puts the magnetic metals Cr, Fe and Co too low in energy beside many of their compounds, so one that has been made can seem unstable, most of all where that element is among its competing phases.", "r²SCAN can give a metal moments that are too large, or that the real one lacks, and can choose the wrong order."], "structure": {"cell": {"a": 3.837, "c": 7.642}, "sites": [["Fe", "2a", 0, 0, 0], ["Ir", "2b", 0, 0, 0.5], ["Ir", "2c", 0, 0.5, 0.25], ["Pt", "2d", 0, 0.5, 0.75]], "relaxed_in": "r²SCAN", "starting_structure": "a calculated one from the Alexandria database"}, "values": {"anisotropy_constant_MJ_per_m3": -20.6, "anisotropy_energy_meV_per_magnetic_atom": -7.2, "easy_plane_at_right_angles_to": "c", "direction_is_clear_of_the_k_point_error": true, "field_that_turns_it_out_of_the_plane_T": 67, "spin_magnetisation_T": 0.77, "orbital_moments_μB": {"spins along c": {"Fe": 0.082, "Ir1": 0.034, "Ir2": 0.005, "Pt": 0.036}, "spins along a": {"Fe": 0.089, "Ir1": 0.003, "Ir2": -0.004, "Pt": 0.035}}}, "ground_state": {"method": "r²SCAN", "program": "dft", "energy_above_hull_meV_per_atom": 73, "magnetic_order": "ferromagnetic"}, "notes_on_the_results": {"notes": ["Spin–orbit coupling is added to the collinear state by second variation. In r²SCAN the spin moments within atomic spheres are Fe 3.34, Ir1 0.15, Ir2 0.19, Pt 0.16 μB.", "The spins lie in the plane at right angles to c. Along c they cost 7.22 meV per magnetic atom more, so K = −20.57 MJ/m³, to within about 0.67 from the k-points and how they are summed.", "In meV per magnetic atom, the energy along a less that along c is made of −6.74 from spin–orbit coupling in second variation with smearing, −0.47 from removing the smearing and −0.01 from the dipolar fields between the atoms (without a sample's shape). Half the change in each element's spin–orbit energy is Fe −0.25, Ir −5.23, Pt +0.07. That splits what two elements cause together equally between them, and would add up to the first part if second order were exact.", "Orbital moments are means over a site's atoms, projected on orthogonalised (Löwdin) atomic orbitals, in second variation, and positive where parallel to the atom's spin.", "As a magnet it has no easy axis, and so no magnetic hardness.", "The dipolar part is summed over the spin density of the run without spin–orbit coupling. It leaves out each atom's field on itself, taking an atom to be all the points that lie nearest to it.", "In its projected form, r²SCAN sees the spin density only along the direction that is being tested, so a tilt of the spins away from that direction has no exchange field.", "The finest k-mesh has 6,912 points. The directions' energies are summed on it by tetrahedra, which have no smearing but converge more slowly with the k-mesh. The density, the spin and orbital moments and the elements' shares have a Gaussian smearing of 0.1 eV. The PAW data and the cutoff, of 627 eV, are the defaults of the DFT code."]}, "run_times": {"this_property": ["r²SCAN single point (4 atoms, 864 k-points, spin-polarised): 23 s on 4 vCPUs (Intel Xeon).", "NumPy and SciPy, dipolar sum over the spin density: 2 s on 4 vCPUs (Intel Xeon).", "r²SCAN single point with force-theorem magnetic anisotropy, continued from the converged state (4 atoms, 864 k-points, 6,912-point k-mesh for the non-self-consistent bands, spin-polarised): 3.5 min on 4 vCPUs (Intel Xeon).", "Together these used 16 vCPU-minutes."]}}